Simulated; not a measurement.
{"formula": "Na2Pr4O2Cl9", "space_group": "P2_1/m", "property": "effective masses", "method": {"name": "r²SCAN without spin–orbit coupling or phonons, as the bare bands' conductivity masses, averaged over each edge's carriers at 300 K", "program": "Our DFT code and BoltzTraP2 26.3.1"}, "notes": ["A carrier's mass is the harmonic mean over directions.", "The distance to the next band is the least at one k-point, among the states within 0.1 eV of the edge.", "A density-of-states mass is that of one band with both spins which would hold as many carriers.", "Real 4f levels, which are left out, can lie within the gap, and then take the place of a band edge.", "The moments are held in their order, which a real crystal may have lost at 300 K. Another order, even of nearly the same energy, can halve or double a heavy mass.", "Values are capped at 50 mₑ. A heavier mass is only rough, and the interpolation's noise can make it far too light.", "Coordinates of k are in the reciprocal axes of the conventional cell.", "The remaining notes are on the crystal's structure and ground state.", "Pr is calculated as trivalent, with its 4f electrons held in the core, so their moment and levels are left out. Its PAW file is pslibrary's, regenerated with an added f projector that was set by agreement with VASP.", "Pr's filled 4f level can really lie above the anions' bands, and narrow the gap greatly.", "r²SCAN can choose the wrong magnetic order, or give one to a crystal that really has none."], "caution": "Some of these results are doubtful; see the notes after them.", "structure": {"cell": {"a": 8.238, "b": 11.588, "c": 9.291, "beta": 106.98}, "sites": [["Na", "4f", 0.2265, 0.0169, 0.4319], ["Pr", "2e", 0.3668, 0.25, 0.7801], ["Pr", "2e", 0.3883, 0.25, 0.1646], ["Pr", "4f", 0.278, 0.5473, 0.9543], ["O", "4f", 0.4467, 0.1191, 0.9856], ["Cl", "2e", 0.3188, 0.25, 0.4581], ["Cl", "2e", 0.7376, 0.25, 0.8574], ["Cl", "2e", 0.7615, 0.25, 0.2472], ["Cl", "4f", 0.0966, 0.0799, 0.684], ["Cl", "4f", 0.1027, 0.0961, 0.121], ["Cl", "4f", 0.5008, 0.5035, 0.7009]], "relaxed_in": "r²SCAN", "starting_structure": "a measured one from the Crystallography Open Database"}, "values": {"electron_mass_mₑ": 6.6, "electron_masses_by_direction_mₑ": {"along b": 3.6, "at 4° from a": 7.7, "at 4° from the normal to the ab plane": 24}, "electron_density_of_states_mass_mₑ": 7.1, "effective_density_of_conduction_states_at_300_K_per_cm3": 4.7e+20, "conduction_bottom_at": "zone-boundary point k = (0, 0, 0.5)", "distance_to_the_next_conduction_band_of_its_spin_eV": 0.0, "distance_to_the_conduction_bottom_of_the_other_spin_eV": 0.01, "hole_mass_mₑ": 7.2, "hole_masses_by_direction_mₑ": {"along c": 2.8, "along b": 19, "normal to the bc plane": "over 50"}, "hole_density_of_states_mass_mₑ": 5.4, "effective_density_of_valence_states_at_300_K_per_cm3": 3.1e+20, "valence_top_at": "near k = (0.24, 0, 0.01)", "distance_to_the_next_valence_band_of_its_spin_eV": 0.0, "distance_to_the_valence_top_of_the_other_spin_eV": "over 3"}, "ground_state": {"method": "r²SCAN", "program": "our DFT code", "energy_above_hull_meV_per_atom": 34, "magnetic_order_without_4f_moments": "ferromagnetic", "kind_of_order_is_decided_in_this_method": false}, "notes_on_the_results": {"notes": ["Holes, whose edge lies at a point near k = (0.24, 0, 0.01): 2.80 mₑ along c, 18.9 along b and 110 normal to the bc plane, with a harmonic mean of 7.17. Their density-of-states mass, that of one band with both spins which would hold as many carriers as all their valleys do, is 5.39 mₑ. At the edge's own wavevector, the next band of its spin lies 0.06 eV lower. Among the states within 0.1 eV of the edge, that vertical distance falls to zero. The other spin's edge lies about 4.40 eV lower.", "HSE06 puts the conduction bottom near k = (0, 0.33, 0), so the electrons' masses may differ from these.", "The remaining notes are on the crystal's structure and ground state.", "The magnetic order is undecided, since a rougher run with opposed spins, which are slight within the atomic spheres, ended near or below parallel spins and wasn't followed up.", "Where a spin is spread over several atoms, as here, the gap in r²SCAN was typically about half of HSE06's in our tests."], "on_the_method": {"known_error": "We have no test on magnets or on bands as narrow as its electrons' and holes', whose masses depend strongly on the functional, and whose real carriers often hop as small polarons."}}, "run_times": {"this_property": ["Our DFT code, r²SCAN single point with band energies, 7 runs (34 atoms, 48 k-points, spin-polarised): from 34 s (bands at 2 k-points) to 3.9 min (bands at 320 k-points) on 16 vCPUs (AMD EPYC), summing to 17 min.", "BoltzTraP2, band interpolation and Boltzmann transport (34 atoms, 17 bands, 605 irreducible k-points): 20 s on 4 vCPUs (AMD EPYC).", "Together these used 4.4 vCPU-hours."]}}